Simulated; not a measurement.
{"title": "The residual resistivity of Rh (fcc) with In on sites of Rh, 12.0 for each 100 of all its sites", "composition, at.%": {"Rh": 88.0, "In": 12.0}, "the perfect crystal": "Rh (fcc), Fm-3m (225)", "series": ["The residual resistivity of Rh (fcc) with In on sites of Rh", "The residual resistivity of Rh (fcc) with defects, about 12 for each 100 of all the crystal's sites", "The residual resistivity of metals with In on sites of the host, about 12 for each 100 of all the crystal's sites"], "method": "The Kubo–Greenwood formula, summed by our own script on the levels and velocities of plane-wave PAW DFT in VASP 6.6.1, in r²SCAN, PBEsol and LDA, all on structures that PBEsol relaxed at 400 eV on 2×2×2 k-points. Each method has one self-consistent run on each cell, on 8 other inequivalent k-points, at 400 eV, with a Gaussian smearing of 0.1 eV and the PBE PAW datasets Rh and In. The runs have no spin, and no moments were tried. A periodic cell conducts perfectly by itself, so each one's conductivity, as a mean over directions, was summed with an added scattering rate η of 0.1 to 0.5 eV (a Lorentzian's half width), and fitted to 1/(ρ + aη) + cη. The result is the cells' mean ρ, and the extrapolation is our own. The atoms are at rest, so it leaves out phonons, as well as grain boundaries, surfaces, spin–orbit coupling and localisation beyond the cell.", "structures found by": "Three supercells of different shapes each had 208 Rh sites. In each, 25 random Rh atoms were replaced by In. Each cell was shaken and relaxed on the learned potential PET-MAD, and PBEsol then relaxed its atoms and its cell. The disorder is frozen in, and wasn't annealed. We didn't calculate whether the crystal would hold so much, or would hold it in this form, so a real film may instead have other defects, clusters or a second phase.", "our tests": "We compared about 680 of our results with about 3 defects for each 100 sites, in PBEsol, with the dilute limit by another method and program, which they needn't match exactly. In hosts with ample carriers, about 530 defects with no spin gave a median of 0.99 times that limit, with four fifths between 0.78 and 1.22 times, and all between 0.3 and 2.5. Another 70 weak scatterers, whose limit is under 5 µΩ·cm, gave 0.8 to 2.3 times, and 34 that were run with spin 0.2 to 1.9. In semimetals and other hosts with few carriers, 46 gave 0.1 to 3.3 times. That leaves out the cases that we call unresolved and ten whose guests lay in another place, and no larger amount was compared. The functionals share these errors, so their spread is no bound on them.", "lab check": "This method narrowly passed its lab check on crystals. r²SCAN (or PBEsol, for three with moments) was off by a factor of 1.32 on average, where our limit for passing is 1.35, against the measured residual resistivities of 21 crystals with 2 to 26% of vacancies or solutes. It gave 0.6 to 1.3 times the measured value, but 3.5 times for one nitride whose perfect crystal is unstable. It put in the right order all ten pairs that differ only in amount, and whose measured values differ by over 20%. None had interstitials or exchanged atoms, and none was of NiAl, TiN, Ru, Mo, Rh or Ir.", "results": {"r²SCAN": {"the residual resistivity, in µΩ·cm": 42.8, "the same from each cell alone, µΩ·cm": [41.3, 41.6, 45.4], "the same from η of 0.2 to 0.6 eV, µΩ·cm": 43.1, "the same for the perfect crystal, which should give zero, µΩ·cm": 0.3, "states at the Fermi level, per eV and atom": 1.2, "the perfect crystal's states there": 1.1}, "PBEsol": {"the residual resistivity, in µΩ·cm": 42.1, "the same from each cell alone, µΩ·cm": [40.7, 41.2, 44.5], "the same from η of 0.2 to 0.6 eV, µΩ·cm": 42.4, "the same for the perfect crystal, which should give zero, µΩ·cm": 0.3, "states at the Fermi level, per eV and atom": 1.2, "the perfect crystal's states there": 1.2}, "LDA": {"the residual resistivity, in µΩ·cm": 41.8, "the same from each cell alone, µΩ·cm": [40.4, 40.9, 44.1], "the same from η of 0.2 to 0.6 eV, µΩ·cm": 42.1, "the same for the perfect crystal, which should give zero, µΩ·cm": 0.3, "states at the Fermi level, per eV and atom": 1.2, "the perfect crystal's states there": 1.2}}, "the methods' range, as % of their mean": 2, "the resistivity over the number of defects for each 100 of all the sites, µΩ·cm": {"r²SCAN": 3.6, "PBEsol": 3.5, "LDA": 3.5}, "each element's rough share of the states at the Fermi level within the atoms' spheres, in r²SCAN, %": {"Rh": 98, "In": 2}, "the relaxed cells, in PBEsol": {"density, g/cm³": 12.2, "the perfect crystal's density, g/cm³": 12.7, "swelling over the perfect crystal with as many sites, % by volume (unsure by 0.5 points or more)": 5.2, "the largest principal strain of any cell against the perfect crystal, at equal volumes, % (unsure by up to 2 points)": 0.2, "rms move of the atoms from their sites, Å": 0.08, "shortest and typical distance from an atom of the first element to the nearest of the second, Å": {"In–In": [2.77, 2.9], "In–Rh": [2.64, 2.69], "Rh–Rh": [2.58, 2.63]}}, "the first cell": {"vectors, Å": [[3.84, -9.613, 9.599], [3.833, -7.689, -11.514], [13.427, 5.767, 0.004]], "atoms, Å": [["Rh", 17.21, -3.86, -9.63], ["Rh", 17.19, -5.82, -7.69], ["Rh", 17.21, -7.71, -5.74], ["Rh", 15.3, -11.43, -3.81], ["Rh", 17.22, -9.54, -3.83], ["Rh", 19.18, -7.69, -3.82], ["Rh", 17.22, -11.49, -1.97], ["Rh", 11.49, -5.85, -9.57], ["Rh", 13.45, -3.86, -9.53], ["Rh", 15.3, -1.94, -9.54], ["Rh", 9.59, -9.62, -7.66], ["Rh", 11.51, -7.7, -7.67], ["Rh", 13.47, -5.81, -7.64], ["Rh", 15.34, -3.86, -7.66], ["Rh", 9.59, -11.54, -5.75], ["Rh", 11.52, -9.59, -5.79], ["Rh", 13.41, -7.69, -5.75], ["Rh", 15.34, -5.81, -5.75], ["Rh", 17.15, -3.86, -5.77], ["Rh", 9.62, -13.43, -3.81], ["Rh", 11.51, -11.5, -3.87], ["Rh", 13.4, -9.61, -3.85], ["Rh", 15.31, -7.71, -3.89], ["Rh", 17.24, -5.78, -3.84], ["Rh", 9.54, -15.36, -1.95], ["Rh", 11.52, -13.44, -1.97], ["Rh", 13.34, -11.47, -1.95], ["Rh", 15.34, -9.52, -1.97], ["Rh", 17.25, -7.68, -1.9], ["Rh", 17.29, -9.54, 0.04], ["Rh", 19.21, -7.62, 0.04], ["Rh", 5.7, -7.66, -9.64], ["Rh", 9.54, -3.8, -9.61], ["Rh", 7.74, -7.75, -7.64], ["Rh", 9.63, -5.82, -7.62], ["Rh", 13.49, -1.9, -7.63], ["Rh", 15.32, 0.0, -7.72], ["Rh", 7.78, -9.66, -5.74], ["Rh", 9.61, -7.73, -5.75], ["Rh", 11.52, -5.85, -5.7], ["Rh", 13.5, -3.87, -5.73], ["Rh", 15.36, -1.89, -5.74], ["Rh", 7.74, -11.56, -3.83], ["Rh", 9.66, -9.61, -3.88], ["Rh", 11.52, -7.7, -3.82], ["Rh", 13.4, -5.78, -3.87], ["Rh", 15.33, -3.83, -3.84], ["Rh", 7.67, -13.38, -1.94], ["Rh", 9.66, -11.5, -1.96], ["Rh", 11.47, -9.59, -1.92], ["Rh", 13.41, -7.74, -1.92], ["Rh", 17.29, -3.84, -1.94], ["Rh", 7.68, -15.43, 0.04], ["Rh", 11.57, -11.48, 0.0], ["Rh", 13.38, -9.55, 0.03], ["Rh", 15.32, -7.74, 0.04], ["Rh", 17.29, -5.75, 0.04], ["Rh", 13.35, -11.53, 1.93], ["Rh", 15.39, -9.57, 1.97], ["Rh", 17.24, -7.67, 1.87], ["Rh", 3.75, -7.68, -7.71], ["Rh", 5.74, -5.78, -7.65], ["Rh", 7.71, -3.82, -7.6], ["Rh", 7.73, -5.76, -5.81], ["Rh", 9.59, -3.84, -5.71], ["Rh", 11.58, -1.93, -5.73], ["Rh", 13.42, -0.04, -5.77], ["Rh", 5.71, -9.63, -3.79], ["Rh", 7.76, -7.69, -3.88], ["Rh", 9.59, -5.83, -3.89], ["Rh", 11.57, -3.86, -3.91], ["Rh", 13.44, -1.94, -3.86], ["Rh", 15.34, -0.04, -3.8], ["Rh", 5.7, -11.57, -1.92], ["Rh", 9.65, -7.65, -1.9], ["Rh", 11.6, -5.83, -1.92], ["Rh", 13.38, -3.84, -1.91], ["Rh", 15.27, -1.98, -1.92], ["Rh", 7.63, -11.51, 0.03], ["Rh", 9.61, -9.62, 0.04], ["Rh", 11.5, -7.68, 0.02], ["Rh", 13.39, -5.79, 0.04], ["Rh", 15.29, -3.84, 0.06], ["Rh", 7.65, -13.46, 1.93], ["Rh", 9.59, -11.48, 1.93], ["Rh", 11.48, -9.59, 1.89], ["Rh", 13.44, -7.66, 1.89], ["Rh", 15.36, -5.77, 1.89], ["Rh", 17.25, -3.87, 1.96], ["Rh", 15.42, -7.64, 3.84], ["Rh", 17.24, -5.76, 3.81], ["Rh", 3.79, -5.78, -5.77], ["Rh", 5.71, -3.81, -5.83], ["Rh", 7.62, -1.94, -5.73], ["Rh", 3.77, -7.73, -3.79], ["Rh", 7.66, -3.83, -3.89], ["Rh", 9.62, -1.97, -3.86], ["Rh", 11.65, 0.0, -3.85], ["Rh", 13.45, 1.94, -3.8], ["Rh", 5.74, -7.69, -1.9], ["Rh", 7.69, -5.87, -1.87], ["Rh", 11.59, -1.92, -1.92], ["Rh", 13.45, 0.0, -1.9], ["Rh", 5.72, -9.63, 0.05], ["Rh", 7.67, -7.66, 0.06], ["Rh", 9.61, -5.81, 0.07], ["Rh", 11.59, -3.88, 0.05], ["Rh", 13.42, -1.93, 0.01], ["Rh", 15.29, 0.0, 0.0], ["Rh", 5.77, -11.47, 1.91], ["Rh", 7.69, -9.6, 1.91], ["Rh", 9.59, -7.7, 1.94], ["Rh", 11.49, -5.77, 1.95], ["Rh", 13.42, -3.86, 1.94], ["Rh", 15.3, -1.91, 1.96], ["Rh", 7.67, -11.49, 3.81], ["Rh", 9.58, -9.61, 3.78], ["Rh", 11.49, -7.67, 3.76], ["Rh", 13.47, -5.77, 3.77], ["Rh", 15.35, -3.82, 3.73], ["Rh", 13.47, -7.63, 5.71], ["Rh", 15.38, -5.85, 5.76], ["Rh", 3.79, -3.82, -3.83], ["Rh", 5.68, -1.89, -3.94], ["Rh", 7.64, 0.02, -3.93], ["Rh", 3.73, -5.77, -1.92], ["Rh", 11.59, 1.94, -1.95], ["Rh", 13.48, 3.82, -1.91], ["Rh", 5.8, -5.8, 0.06], ["Rh", 7.69, -3.86, 0.06], ["Rh", 11.6, 0.03, 0.05], ["Rh", 13.47, 1.9, 0.01], ["Rh", 5.78, -7.7, 1.95], ["Rh", 7.66, -5.77, 1.93], ["Rh", 9.6, -3.89, 1.98], ["Rh", 11.59, -1.92, 1.99], ["Rh", 13.44, 0.01, 1.93], ["Rh", 5.78, -9.62, 3.79], ["Rh", 7.63, -7.68, 3.8], ["Rh", 9.56, -5.76, 3.8], ["Rh", 11.49, -3.82, 3.79], ["Rh", 13.44, -1.87, 3.85], ["Rh", 15.35, -0.01, 3.8], ["Rh", 5.77, -11.52, 5.8], ["Rh", 7.59, -9.66, 5.76], ["Rh", 15.38, -1.77, 5.76], ["Rh", 11.47, -7.77, 7.67], ["Rh", 13.48, -5.81, 7.65], ["Rh", 15.39, -3.82, 7.68], ["Rh", 1.93, -3.87, -1.92], ["Rh", 3.78, -1.9, -1.91], ["Rh", 5.64, -0.01, -1.88], ["Rh", 3.76, -3.88, 0.07], ["Rh", 5.74, -1.92, 0.08], ["Rh", 7.64, 0.01, 0.04], ["Rh", 9.61, 1.84, 0.07], ["Rh", 3.84, -5.73, 1.95], ["Rh", 5.76, -3.85, 1.91], ["Rh", 7.63, -1.95, 1.98], ["Rh", 9.6, 0.05, 1.99], ["Rh", 11.51, 1.87, 1.96], ["Rh", 3.85, -7.63, 3.79], ["Rh", 5.78, -5.78, 3.83], ["Rh", 7.67, -3.86, 3.82], ["Rh", 9.58, -1.93, 3.83], ["Rh", 11.5, -0.04, 3.86], ["Rh", 5.82, -7.66, 5.75], ["Rh", 7.64, -5.69, 5.75], ["Rh", 9.54, -3.81, 5.74], ["Rh", 11.45, -1.91, 5.73], ["Rh", 5.77, -9.6, 7.72], ["Rh", 7.61, -7.68, 7.74], ["Rh", 9.5, -5.73, 7.68], ["Rh", 1.92, -1.94, 0.02], ["Rh", 3.82, -0.06, -0.01], ["Rh", 5.74, 1.88, -0.05], ["Rh", 1.9, -3.91, 1.89], ["Rh", 3.88, -1.93, 1.89], ["Rh", 5.8, -0.06, 1.94], ["Rh", 3.92, -3.88, 3.81], ["Rh", 3.92, -5.8, 5.74], ["Rh", 3.89, -7.63, 7.66], ["Rh", 0.08, -0.01, -0.02], ["In", 15.35, -13.51, -1.97], ["In", 19.2, -9.61, -1.89], ["In", 15.34, -11.4, 0.0], ["In", 7.73, -5.83, -9.58], ["In", 5.74, -9.65, -7.82], ["In", 11.51, -3.9, -7.62], ["In", 5.76, -11.59, -5.72], ["In", 15.32, -5.77, -1.89], ["In", 9.56, -13.38, 0.02], ["In", 5.73, -7.76, -5.77], ["In", 7.69, -9.6, -1.91], ["In", 13.45, -9.61, 3.84], ["In", 5.75, -5.76, -3.85], ["In", 9.66, -3.97, -1.97], ["In", 17.26, -3.81, 5.73], ["In", 19.17, -7.68, 3.84], ["In", 5.67, -3.86, -1.82], ["In", 7.57, -1.84, -1.99], ["In", 9.69, 0.1, -2.0], ["In", 3.81, -7.69, 0.02], ["In", 9.67, -1.92, 0.17], ["In", 9.47, -7.75, 5.76], ["In", 11.5, -5.75, 5.77], ["In", 13.52, -3.77, 5.76], ["In", 11.48, 3.85, 0.0]]}, "run_times": ["relaxations with the learned potential PET-MAD, and not DFT, 4 runs (208 atoms): 23 to 39 s each on 4 vCPUs (AMD EPYC, Intel Xeon).", "PBEsol relaxation, in VASP, 4 runs (208 atoms): 1,520 to 3,691 s each on 32 vCPUs (AMD EPYC, Intel Xeon).", "r²SCAN single point with optical matrix elements, in VASP, 6 runs (208 atoms): 2,583 to 6,065 s each on 32 vCPUs (AMD EPYC).", "PBEsol single point with optical matrix elements, in VASP, 6 runs (208 atoms): 1,540 to 5,902 s each on 32 vCPUs (AMD EPYC, Intel Xeon).", "LDA single point with optical matrix elements, in VASP, 6 runs (208 atoms): 1,987 to 9,546 s each on 32 vCPUs (AMD EPYC, Intel Xeon)."]}